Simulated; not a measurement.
{"formula": "La2Rh3PtSi4", "space_group": "P-4m2", "property": "plasma frequency and Fermi velocity", "method": {"name": "r²SCAN", "program": "The DFT code and BoltzTraP2 26.3.1", "known_error": "In our tests on 28 metals, its plasma frequencies missed the measured ones by 13% in the median and were mostly too high, most of all in the magnets Fe and FeSn, at 1.7 and 2.6 times the measured."}, "notes": ["BoltzTraP2 interpolated the bands from 288 irreducible k-points. The sums over the Fermi surface are at 300 K, without spin–orbit coupling. The plasma frequency is Drude's, unscreened. All electrons are taken to have one mean free path λ, which isn't calculated. Correlations that make electrons heavier are left out."], "values": {"plasma_frequency_eV": 3.88, "rms_fermi_velocity_1e5_m_per_s": 4.43, "resistivity_times_mean_free_path_1e-16_ohm_m2": 15.5, "lowest_plasma_frequency_eV": 1.95, "highest_plasma_frequency_eV": 4.54, "resistivity_times_mean_free_path_along_best_axis_1e-16_ohm_m2": 11.4, "resistivity_times_mean_free_path_along_worst_axis_1e-16_ohm_m2": 55.0}, "structure": {"cell": {"a": 4.185, "c": 10.096}, "sites": [["La", "2g", 0, 0.5, 0.2597], ["Rh", "1a", 0, 0, 0], ["Rh", "2g", 0, 0.5, 0.6245], ["Pt", "1b", 0.5, 0.5, 0], ["Si", "1c", 0.5, 0.5, 0.5], ["Si", "1d", 0, 0, 0.5], ["Si", "2g", 0, 0.5, 0.8675]], "relaxed_in": "r²SCAN", "starting_structure": "a calculated one from the Alexandria database"}, "ground_state": {"method": "r²SCAN", "program": "dft", "energy_above_hull_meV_per_atom": 64, "magnetic_order": "none"}, "notes_on_the_results": {"notes": ["The plasma frequency is 4.54 eV in the ab plane and 1.95 along c, with a root mean square of 3.88. On their own k-mesh, these sums have 0.52 states per eV and atom at the Fermi level.", "The resistivity times λ is 11.4 × 10⁻¹⁶ Ω m² in the ab plane and 55.0 along c, with a harmonic mean of 15.5."]}, "run_times": {"this_property": ["r²SCAN single point with band energies (10 atoms, 256 k-points, bands at 50 k-points): 13 s on 4 vCPUs (AMD EPYC).", "r²SCAN single point with band energies, 4 runs (10 atoms, 256 k-points): from 13 s (bands at 126 k-points) to 24 s (bands at 320 k-points) on 16 vCPUs (Intel Xeon), summing to 85 s.", "BoltzTraP2, band interpolation and Boltzmann transport, 3 runs (10 atoms, 9 bands): from 5 s (50 irreducible k-points) to 6 s (288 irreducible k-points) on 4 vCPUs (AMD EPYC), summing to 16 s.", "Together these used 25 vCPU-minutes."]}}